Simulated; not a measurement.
{"formula": "NaSm3GeS7", "space_group": "P6_3", "property": "refractive index and optical absorption", "method": {"name": "r²SCAN by independent particles, moved to HSE06's gap, without excitons, local fields, phonons or spin–orbit coupling", "program": "our DFT code"}, "notes": ["The 4f electrons of Sm are held in the core, so every transition from or to them is missing, and the real crystal can absorb light below these onsets.", "The onsets share the error of HSE06's gap. In our tests on six semiconductors with 4f electrons in the core, HSE06's gap was narrower than the measured one, mostly an edge of absorption, by 0.35 eV on average and by up to 0.6.", "Coordinates of k are in the reciprocal axes of the conventional cell.", "The remaining notes are on the crystal's structure and ground state.", "Sm is calculated as trivalent, with its 4f electrons held in the core, so their moment and levels are left out. Its PAW file is pslibrary's, regenerated with an added f projector that was set by agreement with VASP.", "Sm's empty 4f level may really lie below the conduction band, and narrow the gap.", "The gap in r²SCAN is usually too narrow, unless a real 4f level lies inside it."], "values": {"refractive_index_at_long_wavelengths": 2.52, "electronic_permittivity": 6.34, "refractive_index_at_589_nm": 2.66, "refractive_index_at_589_nm_by_polarisation": {"across c": 2.65, "along c": 2.68}, "birefringence_at_long_wavelengths": 0.022, "birefringence_at_589_nm": 0.024, "abbe_number": 14, "onset_of_direct_absorption_at_1_per_μm_eV": 3.4, "onset_above_band_gap_eV": 0.38, "onset_of_direct_absorption_at_10_per_μm_eV": 3.66, "direct_absorption_at_589_nm_per_μm": 0, "efficiency_of_an_ideal_solar_cell_0.5_μm_thick_by_direct_absorption_percent": 1.8}, "structure": {"cell": {"a": 10.135, "c": 5.831}, "sites": [["Na", "2a", 0, 0, 0], ["Sm", "6c", 0.1298, 0.361, 0.2769], ["Ge", "2b", "1/3", "2/3", 0.8605], ["S", "2b", "1/3", "2/3", 0.4856], ["S", "6c", 0.0951, 0.2595, 0.7474], ["S", "6c", 0.1046, 0.5849, 0.017]], "relaxed_in": "r²SCAN", "starting_structure": "a calculated one from the Materials Project"}, "ground_state": {"method": "r²SCAN", "program": "our DFT code", "energy_above_hull_meV_per_atom": 18, "magnetic_order_without_4f_moments": "none"}, "notes_on_the_results": {"notes": ["Every transition is moved up by 0.57 eV, which makes the least direct gap 3.22 eV, as in HSE06. The band gap in HSE06 is 3.01 eV, and without phonons nothing is absorbed between the two.", "The transition across r²SCAN's least direct gap, at a point near k = (0.33, 0.17, 0), is weak: its Kane energy 2|p|²/m is 0.04 eV, as a mean over polarisations. The first transition at that point whose mean Kane energy is 1 eV or more lies 0.87 eV higher.", "Some polarisation reaches 1 per μm at 3.38 eV, and at 3.49 eV all of them do, a spread of 0.12 eV. By axis, it is first reached at 3.38 eV across c and 3.49 eV along c.", "Up to 10 eV, the mean ε₂, smoothed, has a peak of 11 at 5.9 eV.", "Sunlight (AM1.5G) offers 1.8 mA/cm² above the band gap of 3.01 eV, of which a film 500 nm thick on a mirror, with no reflection at its front, absorbs 0.7 by direct transitions. With only the radiative loss of a perfect absorber with that gap, a film's efficiency would be 1.8%."], "on_the_method": {"known_error": "We have no test with 4f electrons held in the core, and in our tests on 54 other crystals with direct gaps over 1.2 eV, it missed the refractive index measured below the gap by 3% on average."}}, "run_times": {"this_property": ["Our DFT code, HSE06 single point with band energies (24 atoms, 36 k-points, bands at 6 k-points): 7.0 min on 16 vCPUs (AMD EPYC).", "Our DFT code, r²SCAN single point with independent-particle optics, 2 runs (24 atoms, 45 k-points): 57 s (1 k-point for the optics, 75 empty bands) and 25 min (128 empty bands) on 4 vCPUs (AMD EPYC).", "Together these used 3.6 vCPU-hours."]}}